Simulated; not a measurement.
{"formula": "CdZn2Te3", "space_group": "Cc", "property": "point defect", "of": {"defect": "interstitial Zn"}, "method": {"name": "HSE06 supercell at one k-point, with the atoms held where r²SCAN+rVV10 left them after a search in PBEsol, and corrected for its size", "program": "VASP 6.6.1, with our DFT code for the band gap and the permittivities, and pydefect 0.10.1 for the correction"}, "notes": ["Charges from +2 to −2 were calculated, in a supercell of 48 atoms whose images lie 11.6 Å apart. There, at one mean-value k-point, away from Γ, VASP relaxed twelve defect structures with PBEsol, and then, with r²SCAN+rVV10, the best at each charge that the defect held. A relaxation stops, often at its first step in the second functional, once it is predicted to gain under 4 meV more in the first or 8 meV in the second, and that gain is counted. One that runs out of steps may have up to 50 meV left. The size correction (after Kumagai and Oba) uses a static permittivity of 10.4 to 10.5 by axis.", "Each charge's spin was chosen at a k-point that splits degenerate levels, and in PBEsol unless another came close there, so a higher one may be the true one. Only its likeliest places were calculated, so a lower one may have been missed. Only the nearest neighbours are listed, so longer bonds may be left out.", "The remaining notes are on the crystal's structure and ground state.", "The gap in r²SCAN+rVV10 is typically 20 to 30% too narrow, by our tests.", "With spin–orbit coupling a gap in r²SCAN+rVV10 is usually too narrow, so it needn't be nearer the real one than the gap without."], "caution": "Some of these results are doubtful; see the notes after them.", "structure": {"cell": {"a": 7.614, "b": 13.23, "c": 7.596, "beta": 109.18}, "sites": [["Cd", "4a", 0, 0.086, 0], ["Zn", "4a", 0.0006, 0.4169, 0.0019], ["Zn", "4a", 0.0008, 0.2542, 0.5026], ["Te", "4a", 0.1092, 0.4183, 0.3699], ["Te", "4a", 0.133, 0.2598, 0.8716], ["Te", "4a", 0.1357, 0.0927, 0.3904]], "relaxed_in": "r²SCAN+rVV10", "starting_structure": "a calculated one from the Alexandria database"}, "values": {"host_band_gap_eV": 2.01, "stable_charges": [2, 1, 0], "transition_levels": [{"charges": "+2/+1", "above_valence_band_eV": 1.37, "below_conduction_band_eV": 0.64}, {"charges": "+1/0", "above_valence_band_eV": 1.55, "below_conduction_band_eV": 0.46}]}, "ground_state": {"method": "r²SCAN+rVV10", "program": "our DFT code", "energy_above_hull_meV_per_atom": 5, "magnetic_order": "none"}, "notes_on_the_results": {"notes": ["VASP then ran HSE06 on five of the defect's structures and on the perfect cell, with the atoms held. Those are the states that were stable in r²SCAN or might become so, and the hybrid hasn't tested any other charge. The valence-band top is the perfect cell's highest level, moved by r²SCAN's step from its k-point to the true top, and the gap of 2.0 eV is HSE06's by our DFT code. These values leave out spin–orbit coupling, which narrows the ground state's gap by 0.27 eV.", "As the Fermi level rises through the gap, the defect's charge goes from +2 to +1, then 0. (+2/+1) lies 1.37 eV above the valence-band top and 0.64 eV below the conduction-band bottom. (+1/0) lies 1.55 eV above the valence-band top and 0.46 eV below the conduction-band bottom. No negative state was found to be stable in the gap.", "Counting from the valence-band top, the study from r²SCAN+rVV10's energies, in the same gap, has (+2/+1) at 1.27 eV; (+1/0) at 1.42 eV.", "At a charge of +2, it has 4 Te at 2.69 to 2.73 Å, 2 Cd at 3.06 to 3.28 Å and 3 Zn at 3.19 to 3.27 Å. At a charge of +1, with one unpaired electron and 40% of the atoms' spin on one Zn, it has 4 Te at 2.78 to 2.83 Å, 4 Zn at 3.00 to 3.28 Å and 2 Cd at 3.10 to 3.24 Å. At a charge of 0, it has 3 Zn at 2.65 to 3.18 Å, 4 Te at 2.90 to 2.96 Å and 2 Cd at 2.93 to 3.22 Å.", "The charge +1 is stable by only 0.09 eV, which is within this method's error, so it may not be stable at all."], "on_the_method": {"known_error": "This sort of defect wasn't checked systematically, but donors' levels deeper than 0.1 eV were 0.3 eV from measured ones on average, and anion vacancies' 0.5 eV."}}, "run_times": {"this_property": ["Our DFT code, r²SCAN single point, 2 runs (12 atoms): 14 s (3×3×3 k-mesh) and 1.9 min (5×5×5 k-mesh) on 4 vCPUs.", "Our DFT code, r²SCAN single point with band energies (12 atoms, 3×3×3 k-mesh, bands at 72 k-points): 14 s on 16 vCPUs (AMD EPYC).", "Our DFT code, r²SCAN single point with band energies (12 atoms, 3×3×3 k-mesh, bands at 5 k-points): 17 s on 4 vCPUs (Intel Xeon Platinum 8488C).", "Our DFT code, HSE06 single point (12 atoms, 3×3×3 k-mesh): 80 s on 16 vCPUs (Intel Xeon).", "Our DFT code, r²SCAN single point with band energies (12 atoms, 4×4×4 k-mesh, bands at 4 k-points): 27 s on 4 vCPUs (Intel Xeon Platinum 8488C).", "Our DFT code, r²SCAN DFPT Γ-point phonons, permittivity and Born charges with their ground state (12 atoms, 36 k-points, 135-point k-mesh for the density and further k-points of its own for the field's response): 2.5 min on 16 vCPUs (AMD EPYC).", "pydefect, finite-size charge corrections, 19 runs: 2 to 3 s each on 4 vCPUs (AMD EPYC), summing to 43 s.", "Its runs, timed or not, include those on the perfect crystal, and the semilocal search for the defect's structures."]}}